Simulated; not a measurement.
{"material": "amorphous SiO₂/largely crystalline HfO₂ with an oxide layer of 50% Pr and 50% Zr", "family": "dipole layers between amorphous silica and largely crystalline hafnia", "design": {"dopant": "Zr", "codopant": "Pr", "share": 50}, "added_cations_1e14_per_cm2": {"Pr": 3.63, "Zr": 3.63}, "method": "Learned potentials made this structure. NEP89 quenched the two films, and PET-MAD relaxed them, and then, with every mass set to 25 u, melted the middle of the stack at 5000 K, held it at 3200 K for 4.5 ps, cooled it to 1400 K in 9 ps and then to 100 K, and relaxed it. r²SCAN in our DFT code at 500 eV (PAW, Γ point, dipole correction) then relaxed it for up to 12 steps, towards 0.12 eV/Å. Atoms tagged 0 stayed where the potentials put them, and those tagged 2 moved as one body. The undoped stacks' and crystalline oxides' values were calculated beforehand in our DFT code, with the same PAW files. A threshold shift is the vacuum step of a blank, which is the same stack with a layer of HfO₂, less this stack's. The learned potential is poor for open 4f shells, so it melted La in place of Pr, and only the DFT relaxation tells the two apart. There Pr is trivalent, with its 4f electrons held in the core, so their levels are left out of the gap.", "check_against_measurements": "This method missed its check: for six elements, differences between mean shifts were 0.32 V off, where 0.25 was allowed and predicting no change gives 0.44. That supports a large change's direction, and not its size. The other quantities are unchecked. No measured shift was compared for Pr. No measured shift was compared for Zr.", "limits": "There is no silicon channel, gate metal or fixed charge, and the layer was put at the interface by hand. The potentials have no explicit long-range electrostatics. PET-MAD's energies favour large dipoles more than r²SCAN's do, so it probably exaggerates differences between layers. The slab's free faces can set its gap. The melt's height is fixed by an assumed volume for each oxide, which the added thickness mostly repeats.", "note": "This is one small glass. Its step scatters from glass to glass by 0.6 to 1.2 V, depending on the layer, so only the mean of many is a prediction. A state's shares are as our DFT code divides it among the atoms, and another division would give other shares.", "caution": "Some of these results are doubtful; see the notes after them.", "zero_of_the_shifts": "The blank only adds HfO₂ to HfO₂, which should shift nothing, yet its vacuum step lies 0.26 ± 0.05 V from that of the stack with no layer, for an unknown cause. So the zero of these shifts is unsure by about that much, and those from the blank were mostly more negative than the measured ones.", "threshold_shift_of_all_cells_V": {"mean": -0.477, "standard_error": 0.066, "cells": 127, "mean_from_the_stack_with_no_layer": -0.214}, "r2SCAN": {"vacuum_step_hafnia_less_silica_eV": -0.847, "slab_gap_eV": 4.124, "highest_filled_state_shares": {"O": 0.95, "Si": 0.0, "Hf": 0.04, "Zr": 0.01, "Pr": 0.0}, "lowest_empty_state_shares": {"O": 0.41, "Si": 0.03, "Hf": 0.04, "Zr": 0.25, "Pr": 0.27}, "threshold_shift_V": -0.069, "largest_force_left_eV_per_angstrom": 0.837, "dopants": {"Pr": {"effective_coordination_number": 4.77, "oxygen_bond_angstrom": 2.366, "share_of_its_oxygens_on_Si": 0.5, "share_of_its_oxygens_on_Hf": 0.31}, "Zr": {"effective_coordination_number": 4.9, "oxygen_bond_angstrom": 2.064, "share_of_its_oxygens_on_Si": 0.26, "share_of_its_oxygens_on_Hf": 0.63}}, "Si_O_Si_bridges": 43, "oxygens_on_one_Si": 10, "O_O_bonds": 0}, "structure_from_the_learned_potentials": {"cell_angstrom": [10.5, 10.5, 30.0], "elements": "O O O O O O O O O O Si O O Si O Si O Si Si Si O O Si O Si Si O O O O O O O O O Si Si Si Si O O O O Si Si Si Si O O O O O O Si O Si Si Si O Si Si O O O Si O O O O O O O O O Hf O O Hf O O O O Hf Hf O Hf Hf O O O O O O O Hf Hf Hf O O O Hf O O O O Hf O O O O O Hf Hf O O O O Hf O O O Hf Hf O O Hf Hf O O O Hf O Hf O O Hf Hf O Hf O Hf O O O O O Zr Zr O O O O O Pr Zr O Pr Zr O Pr O O O Pr O O", "tags": "1111110101100110011011001100011111101000000011001010110101000101010000002122121222221111211211111221122111122212122222112121221122222111112122111111111111111111111111", "positions_angstrom": [[4.985, 6.84, 13.838], [6.423, 6.782, 16.196], [7.621, 0.45, 13.021], [1.073, 0.366, 10.428], [8.548, 7.076, 10.703], [0.55, 4.211, 13.641], [4.453, 9.65, 7.063], [10.105, 5.011, 11.245], [8.537, 1.467, 6.615], [10.099, 9.711, 13.41], [3.912, 6.262, 12.716], [7.376, 3.233, 5.302], [0.946, 4.693, 7.304], [4.684, 3.494, 13.72], [5.424, 0.341, 10.926], [6.876, 3.673, 9.225], [5.668, 2.308, 6.827], [4.233, 0.994, 11.9], [1.491, 1.948, 10.556], [7.638, 4.477, 6.343], [7.6, 4.647, 10.271], [6.986, 2.106, 9.688], [7.037, 1.801, 6.087], [3.736, 7.984, 9.122], [10.196, 3.814, 12.359], [10.208, 10.224, 9.845], [4.227, 7.091, 6.716], [0.634, 2.072, 6.895], [2.06, 8.692, 7.197], [4.855, 2.264, 12.692], [3.733, 4.679, 13.079], [4.214, 6.285, 11.105], [6.207, 3.988, 13.91], [0.413, 2.565, 11.594], [7.799, 8.486, 12.793], [10.15, 5.696, 7.327], [8.742, 9.891, 12.571], [1.544, 3.213, 7.633], [5.978, 0.838, 9.474], [6.539, 0.26, 5.71], [0.088, 8.867, 9.029], [5.784, 6.479, 8.692], [7.687, 3.846, 7.841], [4.573, 2.698, 7.952], [5.013, 7.082, 15.514], [4.933, 7.16, 9.934], [0.469, 8.68, 7.447], [9.09, 5.178, 6.202], [6.07, 7.87, 10.893], [5.279, 3.87, 8.867], [4.001, 10.291, 12.972], [10.352, 9.984, 6.671], [2.967, 1.716, 11.176], [7.626, 4.627, 13.513], [9.738, 0.863, 8.802], [7.356, 7.326, 11.748], [5.798, 6.813, 7.085], [8.958, 5.576, 10.281], [4.536, 1.378, 8.908], [9.944, 0.983, 7.201], [3.575, 8.362, 7.533], [9.092, 9.979, 10.975], [6.461, 5.6, 6.256], [8.112, 2.413, 19.126], [6.073, 9.755, 6.926], [3.941, 3.261, 15.146], [9.519, 5.755, 8.82], [6.605, 8.215, 6.774], [3.15, 3.108, 7.292], [6.627, 10.364, 8.342], [1.504, 2.949, 9.22], [10.481, 7.232, 6.93], [4.678, 1.389, 22.881], [8.052, 5.092, 18.984], [1.175, 8.11, 24.271], [1.173, 9.364, 22.688], [9.908, 10.495, 21.031], [6.424, 5.525, 23.17], [2.924, 2.767, 20.735], [1.178, 6.638, 22.883], [6.424, 4.15, 24.641], [8.171, 9.366, 22.688], [9.925, 5.527, 23.17], [4.677, 2.858, 24.272], [4.663, 5.389, 19.004], [1.257, 4.088, 20.494], [10.007, 1.389, 19.295], [9.91, 5.299, 20.856], [8.174, 6.641, 22.88], [1.361, 5.712, 18.981], [6.317, 2.78, 20.837], [1.178, 4.112, 22.691], [8.214, 10.416, 19.091], [9.453, 8.884, 17.027], [4.337, 9.586, 17.361], [1.226, 9.254, 20.607], [2.841, 1.332, 19.295], [2.927, 1.711, 24.698], [2.924, 4.152, 24.649], [1.187, 2.654, 18.92], [8.146, 3.823, 20.61], [9.92, 1.712, 24.698], [2.927, 6.962, 24.698], [6.417, 5.29, 21.004], [4.734, 8.769, 15.503], [6.427, 6.504, 19.338], [2.879, 7.99, 20.308], [6.424, 9.402, 24.646], [8.175, 1.394, 22.872], [4.675, 6.64, 22.879], [2.883, 0.031, 21.076], [9.922, 0.276, 23.171], [4.6, 3.966, 20.534], [6.424, 6.959, 24.697], [9.925, 6.962, 24.696], [4.681, 9.365, 22.686], [4.672, 4.113, 22.69], [2.924, 0.276, 23.17], [4.547, 10.452, 19.301], [9.98, 2.806, 20.765], [1.174, 1.388, 22.888], [4.666, 9.007, 20.645], [4.676, 8.11, 24.27], [10.168, 8.024, 20.286], [2.925, 9.403, 24.639], [8.175, 2.86, 24.267], [6.403, 1.25, 19.454], [6.195, 0.49, 17.5], [8.175, 4.118, 22.685], [6.43, 1.709, 24.695], [8.174, 8.11, 24.272], [9.923, 4.153, 24.642], [6.427, 0.273, 23.17], [2.945, 5.222, 21.081], [2.71, 8.482, 17.604], [9.771, 6.386, 19.02], [8.261, 9.035, 20.545], [5.022, 7.974, 18.693], [1.175, 2.862, 24.275], [3.726, 6.372, 16.278], [2.926, 5.524, 23.175], [9.92, 9.403, 24.643], [7.431, 9.481, 15.345], [6.41, 7.923, 20.837], [0.658, 7.417, 14.942], [5.596, 1.116, 15.098], [4.948, 2.249, 16.628], [8.29, 10.373, 16.959], [3.356, 0.839, 17.222], [1.159, 0.077, 19.114], [8.613, 3.571, 12.74], [9.512, 1.462, 17.201], [6.47, 10.454, 21.022], [8.748, 7.39, 15.457], [3.112, 6.763, 18.537], [4.656, 2.491, 18.867], [1.696, 9.008, 13.93], [6.054, 10.151, 14.043], [7.264, 5.966, 12.623], [1.74, 5.484, 14.987], [6.454, 3.379, 16.932], [8.416, 5.058, 14.837], [9.828, 5.828, 17.118], [8.573, 3.788, 16.84], [2.524, 6.988, 13.092], [8.092, 7.624, 19.007]]}, "structure_after_r2SCAN": {"cell_angstrom": [10.5, 10.5, 30.0], "elements": "O O O O O O O O O O Si O O Si O Si O Si Si Si O O Si O Si Si O O O O O O O O O Si Si Si Si O O O O Si Si Si Si O O O O O O Si O Si Si Si O Si Si O O O Si O O O O O O O O O Hf O O Hf O O O O Hf Hf O Hf Hf O O O O O O O Hf Hf Hf O O O Hf O O O O Hf O O O O O Hf Hf O O O O Hf O O O Hf Hf O O Hf Hf O O O Hf O Hf O O Hf Hf O Hf O Hf O O O O O Zr Zr O O O O O Pr Zr O Pr Zr O Pr O O O Pr O O", "tags": "1111110101100110011011001100011111101000000011001010110101000101010000002122121222221111211211111221122111122212122222112121221122222111112122111111111111111111111111", "positions_angstrom": [[5.082, 6.52, 13.911], [6.346, 6.804, 16.423], [7.431, 0.503, 12.953], [0.99, 0.388, 10.503], [8.565, 7.148, 10.592], [0.503, 4.162, 13.776], [4.453, 9.65, 7.063], [10.135, 5.155, 11.339], [8.537, 1.467, 6.615], [10.001, 10.012, 13.316], [3.955, 6.203, 12.727], [7.376, 3.233, 5.302], [0.946, 4.693, 7.304], [4.666, 3.494, 13.491], [5.385, 0.273, 10.881], [6.876, 3.673, 9.225], [5.668, 2.308, 6.827], [4.15, 0.904, 11.806], [1.448, 1.978, 10.562], [7.638, 4.477, 6.343], [7.66, 4.627, 10.254], [6.976, 2.108, 9.698], [7.037, 1.801, 6.087], [3.736, 7.984, 9.122], [10.223, 3.9, 12.41], [10.165, 10.22, 9.844], [4.227, 7.091, 6.716], [0.634, 2.072, 6.895], [2.06, 8.692, 7.197], [4.828, 2.059, 12.725], [3.726, 4.58, 12.724], [4.286, 6.404, 11.133], [6.206, 3.943, 13.58], [0.416, 2.662, 11.595], [7.82, 8.528, 12.746], [10.15, 5.696, 7.327], [8.631, 10.028, 12.505], [1.544, 3.213, 7.633], [5.978, 0.838, 9.474], [6.539, 0.26, 5.71], [0.088, 8.867, 9.029], [5.784, 6.479, 8.692], [7.687, 3.846, 7.841], [4.573, 2.698, 7.952], [5.017, 7.015, 15.502], [4.96, 7.215, 9.92], [0.469, 8.68, 7.447], [9.09, 5.178, 6.202], [6.108, 8.019, 10.791], [5.279, 3.87, 8.867], [3.816, 10.14, 12.775], [10.352, 9.984, 6.671], [2.943, 1.734, 11.114], [7.58, 4.723, 13.347], [9.738, 0.863, 8.802], [7.379, 7.422, 11.624], [5.798, 6.813, 7.085], [8.988, 5.607, 10.295], [4.536, 1.378, 8.908], [9.944, 0.983, 7.201], [3.575, 8.362, 7.533], [8.962, 10.022, 10.899], [6.461, 5.6, 6.256], [8.278, 2.769, 18.768], [6.073, 9.755, 6.926], [4.005, 3.389, 14.952], [9.519, 5.755, 8.82], [6.605, 8.215, 6.774], [3.15, 3.108, 7.292], [6.627, 10.364, 8.342], [1.504, 2.949, 9.22], [10.481, 7.232, 6.93], [4.841, 1.761, 22.485], [8.262, 5.417, 18.512], [1.339, 8.482, 23.875], [1.336, 9.736, 22.291], [10.072, 10.854, 20.658], [6.588, 5.898, 22.774], [3.088, 3.178, 20.377], [1.341, 7.011, 22.487], [6.587, 4.523, 24.244], [8.335, 9.738, 22.292], [10.088, 5.899, 22.774], [4.84, 3.23, 23.876], [4.786, 5.766, 18.666], [1.42, 4.442, 20.118], [10.176, 1.743, 18.964], [10.034, 5.688, 20.471], [8.338, 7.014, 22.484], [1.486, 6.054, 18.629], [6.489, 3.136, 20.497], [1.342, 4.485, 22.295], [8.422, 10.736, 18.73], [9.737, 9.216, 16.607], [4.448, 9.979, 16.916], [1.383, 9.62, 20.232], [2.982, 1.676, 18.981], [3.09, 2.083, 24.302], [3.088, 4.524, 24.253], [1.336, 3.029, 18.563], [8.279, 4.222, 20.218], [10.084, 2.084, 24.302], [3.09, 7.334, 24.302], [6.613, 5.654, 20.536], [4.824, 8.651, 15.266], [6.555, 6.866, 18.682], [3.042, 8.398, 19.974], [6.588, 9.774, 24.25], [8.339, 1.766, 22.476], [4.839, 7.013, 22.483], [3.016, 0.42, 20.696], [10.086, 0.648, 22.775], [4.785, 4.356, 20.162], [6.587, 7.332, 24.301], [10.088, 7.334, 24.3], [4.845, 9.737, 22.29], [4.836, 4.486, 22.293], [3.088, 0.648, 22.774], [4.727, 10.806, 18.911], [10.138, 3.188, 20.399], [1.338, 1.761, 22.491], [4.885, 9.357, 20.234], [4.84, 8.482, 23.874], [10.328, 8.372, 19.878], [3.089, 9.775, 24.243], [8.338, 3.232, 23.871], [6.582, 1.608, 19.123], [6.459, 0.932, 17.196], [8.339, 4.49, 22.289], [6.593, 2.081, 24.299], [8.338, 8.483, 23.876], [10.087, 4.526, 24.246], [6.591, 0.646, 22.774], [3.105, 5.645, 20.674], [2.855, 8.851, 17.236], [9.936, 6.717, 18.639], [8.426, 9.335, 20.144], [5.133, 8.374, 18.29], [1.338, 3.234, 23.879], [3.65, 6.444, 16.217], [3.089, 5.896, 22.779], [10.084, 9.775, 24.247], [7.388, 9.598, 15.253], [6.61, 8.272, 20.324], [0.386, 7.489, 14.406], [5.0, 0.698, 15.224], [5.072, 2.501, 16.421], [8.509, 10.647, 16.638], [3.386, 1.219, 17.033], [1.299, 0.44, 18.753], [8.63, 3.632, 12.711], [9.686, 1.777, 16.844], [6.639, 10.785, 20.648], [8.747, 7.604, 15.241], [3.234, 7.121, 18.291], [4.836, 2.871, 18.544], [1.614, 9.135, 13.666], [5.905, 10.07, 13.964], [7.207, 6.028, 12.407], [1.56, 5.718, 15.049], [6.613, 3.61, 16.427], [8.282, 5.311, 14.662], [10.114, 6.065, 16.703], [8.761, 4.005, 16.542], [2.663, 7.02, 13.2], [8.282, 7.967, 18.502]]}, "notes_on_the_results": {"known_limit": "Where our DFT code holds a lanthanide's 4f shell in the core, it uses pslibrary's PAW files with an added f projector. That projector was set by agreement with VASP, so a repeat in VASP isn't wholly independent. "}, "run_times": ["melt and quench of 2 cells with the learned potential PET-MAD, 64 runs (166 atoms): 2,256 to 5,454 s each on 4 vCPUs (AMD EPYC, Intel Xeon).", "r²SCAN relaxation in our DFT code, 128 runs (166 atoms): 138 to 1,035 s each on 16 vCPUs (AMD EPYC, Intel Xeon).", "HSE06 single point in our DFT code, 4 runs (166 atoms): 427 to 1,024 s each on 16 vCPUs (AMD EPYC, Intel Xeon)."]}